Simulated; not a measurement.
{"formula": "K3VO3S", "space_group": "P2_1/m", "property": "lattice thermal conductivity", "of": {"temperature_K": 300}, "method": {"name": "the phonons' Boltzmann equation with three-phonon, four-phonon and isotope scattering, and wave-like tunnelling between branches, on forces from r²SCAN", "program": "The DFT code, phono3py 4.13 and FourPhonon 1.3, with our own scripts for the force constants", "known_error": "In our tests near 300 K, some in PBEsol, crystals that were too anharmonic for this method or had imaginary modes came out at 0.3 to 4 times the measured value."}, "notes": ["The crystal is taken as perfectly ordered, and any mixing of its elements on one kind of site, as in a solid solution, would usually lower the conductivity, and greatly if their masses differ widely.", "An element's sites are numbered in the order in which the structure lists them.", "Wavevectors q are in the reciprocal axes of the conventional cell.", "The remaining notes are on the crystal's structure and ground state.", "In a chromate or an alkali metal's vanadate, the gap in r²SCAN can be too wide, as four were by 15 to 23% in our tests."], "caution": "Some of these results are doubtful; see the notes after them.", "structure": {"cell": {"a": 6.595, "b": 5.872, "c": 8.77, "beta": 103.12}, "sites": [["K", "2e", 0.1865, 0.25, 0.0313], ["K", "2e", 0.2551, 0.25, 0.4996], ["K", "2e", 0.7194, 0.25, 0.223], ["V", "2e", 0.8019, 0.25, 0.709], ["O", "2e", 0.6891, 0.25, 0.5157], ["O", "4f", 0.0485, 0.5161, 0.2425], ["S", "2e", 0.5556, 0.25, 0.8475]], "relaxed_in": "r²SCAN", "starting_structure": "a calculated one from the Materials Project"}, "values": {"conductivity_W_per_m_K": null}, "ground_state": {"method": "r²SCAN", "program": "dft", "energy_above_hull_meV_per_atom": 0, "magnetic_order": "none"}, "notes_on_the_results": {"notes": ["The conductivity isn't settled, since the calculation gives its phonons a mean width of 8.5% of their frequencies, which is too wide for the method, whose limit is 8%. That width may be the method's error, since the crystal has stiff bonds, with phonons up to 922 cm⁻¹, and where such bonds swing, as in a molecular ion, this method can overstate four-phonon scattering. Without four-phonon scattering, whose calculated rates are unsure once they are so high, the mean width would be 4.1%. The fitted force constants give no imaginary phonon.", "The solution itself came to 0.79 W/(m K), as a mean over directions. That and the figures below may be far off, and count as no values. In our tests, crystals that were too anharmonic mostly came out at 0.4 to 0.9 times their measured conductivities, but CuI at 4 times. The force constants were fitted to the forces in 86 randomly displaced supercells, with Born charges found by perturbation theory with r²SCAN.", "By direction, the solution came to 0.59 W/(m K) along a, 0.93 along b and 0.81 along c, and its principal values are 0.59, 0.85 and 0.93. The lowest lies 9° from a.", "The heat capacity is 1.69 MJ/(m³ K). In displacements as large as classical thermal motion's, the cubic forces are 18% of the harmonic ones. The strongest bonds set that figure, which says little of a loosely held atom. Over all the modes, most of which carry little heat, the phonons' widths are on average 8.5% of their frequencies, and would be 4.1% without four-phonon scattering. Four-phonon collisions make 25% of the scattering of those that carry the heat.", "Half of the heat is carried by phonons below 41 cm⁻¹, and nine tenths below 174, in a spectrum that reaches 922 and whose widest gap runs from 488 to 841. Half is carried by free paths of over 5.2 nm, in modes that hold 0.84% of the heat capacity. Half is carried by phonons that are faster than 2.2 km/s, and half by those that live longer than 2.3 ps. These medians follow whichever modes still carry the heat, so more scattering can raise them.", "By frequency, in steps of 50 cm⁻¹ from zero, the shares of the heat are 59, 20, 8, 5, 0, 0, 1, 1, 0 and 4%, with 2% above 500. By branch, counted from the lowest at each wavevector, the first 6 carry 17, 26, 24, 4, 3 and 2%, and the other 42 together 24%.", "These are the 8 modes with the largest shares of the heat on this mesh of 567 wavevectors, each with its number of equivalent wavevectors, its frequency, speed and lifetime, and their joint share: branch 3 at q = (1/9, 0, 0), ×2, 22 cm⁻¹, 4.0 km/s, 13 ps, 3.4%; branch 3 at q = (0, 1/9, 1/7), ×4, 40 cm⁻¹, 4.5 km/s, 5.1 ps, 2.9%; branch 3 at q = (0, 0, 1/7), ×2, 26 cm⁻¹, 4.4 km/s, 10 ps, 2.8%; branch 2 at q = (0, 1/9, 0), ×2, 18 cm⁻¹, 2.9 km/s, 19 ps, 2.8%; branch 2 at q = (0, 0, 1/7), ×2, 15 cm⁻¹, 2.8 km/s, 22 ps, 2.5%; branch 3 at q = (0, 1/9, 0), ×2, 30 cm⁻¹, 4.5 km/s, 6.1 ps, 2.3%; branch 3 at q = (1/9, 1/9, 0), ×4, 35 cm⁻¹, 4.1 km/s, 3.6 ps, 1.7%; branch 1 at q = (0, 0, 1/7), ×2, 14 cm⁻¹, 2.5 km/s, 18 ps, 1.7%. The modes nearest Γ also stand for the longer waves that the mesh misses, so their shares, and those of the lowest frequencies, depend on the mesh. The four-phonon rates are sampled at random, so the lifetime and share of a mode that is scattered mostly that way can be far off.", "It would be 38% higher without four-phonon scattering, the same with one isotope of each element, and the same by relaxation times, which treat every collision as resisting the flow. Tunnelling between modes gives 37% of it, or 0.29 W/(m K), which is left out of the shares of the heat above. Our own correction for the longest sound waves, which phono3py's mesh samples poorly, gives 9% of the conductivity. In grains of 100 nm, whose walls scatter every phonon, it is 0.73 W/(m K), or 92% as much. That includes 0.29 W/(m K) of tunnelling, which was calculated again with the walls' scattering added to the modes' widths. Of the heat in those grains, tunnelling aside, half is carried below 46 cm⁻¹ and nine tenths below 185, and the lowest three branches carry 63%. With tunnelling, the conductivity within such a grain is 0.55 W/(m K) along a, 0.86 along b and 0.74 along c. Tunnelling isn't calculated again for the mean values without four-phonon scattering and with one isotope of each element, but is held at 0.29 W/(m K).", "By the fitted force constants, the lowest optical mode at Γ is 60 cm⁻¹, with 56% of its kinetic energy on K (41% on K2), 19% on O (17% on O2) and 18% on S; and the lowest mode of the waves that double the cell, at q = (1/2, 0, 0), is 32 cm⁻¹, with 66% of its kinetic energy on K (48% on K2 and 12% on K3) and 15% on O (12% on O1). Under 40 cm⁻¹ the fit can be off by tens of cm⁻¹, and can hide a weak instability. A mode can be low because its atoms are heavy, so these shares needn't show which atom is held most loosely.", "At 300 K its phonons are strongly damped. Heat then also shifts their frequencies, which is left out, and can change the value by a third or more. The widths and the four-phonon share may be too high, and the conductivity too low, since the crystal has stiff bonds, with phonons up to 922 cm⁻¹, and where such bonds swing, as in a molecular ion, this method can overstate four-phonon scattering.", "A separate calculation of its harmonic spectrum, by frozen waves, found no imaginary mode at its own wavevectors."]}, "run_times": {"this_property": ["Drawing of randomly displaced supercells: 2 s on 4 vCPUs (Intel Xeon).", "r²SCAN single point, 78 runs: from 7 s (64 atoms, 3 k-points) to 20 s (80 atoms, 6 k-points) on 16 vCPUs (AMD EPYC), summing to 15 min.", "r²SCAN single point, 12 runs: from 15 s (64 atoms, 2 k-points) to 20 s (48 atoms, 4 k-points) on 4 vCPUs (AMD EPYC), summing to 3.3 min.", "r²SCAN DFPT permittivity and Born charges with their ground state (16 atoms, 36 k-points, further k-points of its own for the field's response): 12 s on 16 vCPUs (AMD EPYC).", "phono3py and FourPhonon, phonon Boltzmann transport with three-phonon scattering and randomly sampled four-phonon processes, after a fit of force constants to given forces (16 atoms, 567 three-phonon q-points): 7.0 min on 16 vCPUs (AMD EPYC).", "Together these used 6.2 vCPU-hours."]}}